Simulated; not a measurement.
{"property": "capture of carriers at a defect's level", "host": "wurtzite ZnO", "formula": "ZnO", "space_group": "P6_3mc", "defect": "F on a site of O next to a vacancy of Zn", "symbol": "F_O–v_Zn", "level": "(+1/0)", "series": ["Capture at the levels of F_O–v_Zn in wurtzite ZnO", "Capture at the (+1/0) level of F_O in wurtzite ZnO, alone and with a neighbouring defect", "Capture at the (+1/0) level of v_Zn in wurtzite ZnO, alone and with a neighbouring defect"], "method": "Every value is calculated by DFT, and not measured, in our plane-wave PAW DFT code. Each is under its method's name: the screened hybrid HSE06; DD-r²SCAN, which is r²SCAN with a share of 1/ε∞ = 0.229 of unscreened exact exchange; the middle-range hybrid HISS; or plain r²SCAN, whose gap is too narrow. The cell has 140 sites, on r²SCAN's lattice, with one mean-value k-point and smooth cutoffs centred on 510 eV (HSE06 and HISS) and 570 eV (DD-r²SCAN and r²SCAN). Each charge's start came from a search of many sites, shapes and spins in r²SCAN and HSE06, on an earlier build. HSE06 relaxed those starts. To find two states that a downhill path joins, one charge's structure is then given the other charge and relaxed. Each method relaxed both states at those spins, and followed each along the line through the minima, with closed shells kept unpolarised. Lower electronic states were searched for at both minima's structures, and not at the other points. The points take a looser SCF tolerance than the default, which moved a test's energy by under 0.2 meV. Where the carrier leaves its orbital on the defect, the difference of the two curves is extended as a straight line. Levels have Kumagai and Oba's correction (Phys. Rev. B 89, 195205), and count from that method's own band edges. The ions beyond the cell are added, as a second vibration that a point charge displaces, to the relaxation energies, Huang–Rhys factors, light, barriers and cross-sections. Cross-sections follow Alkauskas, Yan and Van de Walle (Phys. Rev. B 90, 075202), on each method's anharmonic curves. All take HSE06's electron–phonon coupling with the bands within 26 meV of the edge, uncorrected for the cell's charge, and a point charge's Sommerfeld factor at HSE06's harmonic mean mass. That analysis is by our own code. There is no spin–orbit coupling, dispersion term, vibrational entropy or narrowing of the gap by vibrations.", "lab_check": {"result": "This kind missed most of the marks that were set before it was compared with measurements. Only its levels passed. The figures are HSE06's, mostly for Si, Ge and GaN, and no gate oxide or silicon nitride was checked.", "levels": "Passed in HSE06 and DD-r²SCAN, and missed in the other two. 55 of 57 were found, and missed by 0.13 eV on average (10% of the gap), and by up to 0.67. DD-r²SCAN's missed by 0.13, HISS's by 0.18 and r²SCAN's by 0.28. Differences within a host missed by 0.14 eV, which is 90% of their mean size, though those over 0.2 eV had the right sign in 93% of pairs. The only three in oxides (Ga₂O₃ and ZnO) were all about 0.4 eV too shallow (34 to 71% of their depth). HSE06's gaps of GaN and AlN are 8% too narrow, and the other hybrids' 5 to 16% too wide. Oxides' gaps may be further off.", "relaxation_energies": "Missed. 20 were too large by 0.17 eV on average (53% of the measured mean), as an offset and not a factor, and the other hybrids' were larger still. In GaN about 0.07 eV of that comes from how the measured ones are defined. Changes within a host were good to 28%, and those over 0.1 eV had the right sign in 96% of pairs. Ten phonon energies were 37% too low, largely as they leave out the ions beyond the cell.", "light": "Missed. All 16 energies were too low, by 0.45 eV on average (17%; DD-r²SCAN's missed by 12% and HISS's by 11%) and by up to 1.3 in ZnO, though changes over 0.2 eV within a host all had the right sign. Ten widths in GaN were within 11% on average, but their order was unreliable.", "cross_sections": "Missed badly. 30 of 44 got a value. The 16 that release under three times their relaxation energy were off by a median factor of 10, and by up to 10⁵. The other 14 were off by a median factor of about 6,000, and by up to 10¹⁰ or more, nearly all too low, as were all 7 at attractive centres.", "barriers": "Missed. The cross-sections' own had a value for only 11, which missed by 0.02 eV on average, or as much as their size. Of the 16 classical barriers on the curves, 8 were under 0.1 eV, and the rest were 0.12 to 2.3 eV. So a high barrier or a small cross-section here doesn't show that the real capture is slow."}, "known_error": "A random sample, of 69 levels of 25 defects, was repeated in HSE06 in a cell about twice as large, at one k-point. In gaps over 2 eV the levels moved by 0.3% of the gap on average, the relaxation energies by 1.5% of their mean and the barriers by 5% of theirs. In narrower gaps those were 1.3%, 7% and 27%, the last mostly in a few cases. Cross-sections typically moved under twofold, but at worst by over 10⁵ (in Ge). By the later, fuller set of those repeats, about one in nine distances between the minima, and one in seven Huang–Rhys factors, moved by 10% or more. Searching 26 crossings in all coordinates changed their barriers by about 20% of their mean, and lowered 5 by over 0.1 eV. In a small cell, VASP's HSE06 repeated 172 sums of the two relaxation energies to 0.3% of their mean in the wider gaps, and to 0.5% in the narrower. In one more it ended in another electronic state, and was 55% higher. A barrier that rests on an extended curve is rough. Searching 61 defects again, with three times the random moves, found a lower state at 7 of their 183 stable charges (4%).", "definitions": "Q is the mass-weighted distance along the straight line from the higher charge's minimum (x = 0) to the lower's (x = 1). A charge's relaxation energy is its energy at the other's structure above its own minimum. Its phonon energy is from the cell's curvature along Q about that minimum, and its Huang–Rhys factor counts the phonons in its relaxation. A barrier on the curves is the least classical energy at which the two states meet, with the carrier at its band's edge. Tunnelling or a crossing off the line can make a real activation energy far lower, and a repulsive centre's field adds to it. Marcus's is (released − λ)²/4λ, for the mean relaxation energy λ, where the two are within twofold. A capture is inverted if it releases more than the final charge's relaxation energy. Light's energies are vertical ones, between the level and that band's edge. They're given where they lie in the gap and both charges keep the carrier on the defect, and don't show that it glows. A width is at half height, for a Gaussian. It takes one vibration along the line for all those in the cell, and so is narrower than they would give wherever soft and stiff ones both take part. A cross-section is for direct capture by many phonons alone, into one final structure, and is the coefficient over √(3kT/m), with the density-of-states mass. It leaves out capture through excited or hydrogen-like states, other vibrations, Auger capture and light, so a real one can be far larger. The carrier is taken to be in its band, though many oxides trap holes by themselves. A host's atom between the sites, with an empty site beside it, has sometimes just swung aside by about 1 Å, with its bonds whole. A small v is a vacancy.", "notes_with_values_in_HSE06_unless_they_name_another_method": ["Some of these results are doubtful; see the notes after them."], "band_gap_eV": {"HSE06": 2.54, "DD-r²SCAN": 3.35, "HISS": 3.46, "r²SCAN": 1.26}, "level_above_valence_band_eV": {"HSE06": 0.37, "DD-r²SCAN": 0.89, "HISS": 0.9, "r²SCAN": -0.13}, "distance_between_the_minima_u½Å": {"HSE06": 2.56, "DD-r²SCAN": 2.74, "HISS": 2.82, "r²SCAN": 0.75}, "longest_move_of_an_atom_Å": {"HSE06": 0.16, "DD-r²SCAN": 0.17, "HISS": 0.18, "r²SCAN": 0.05}, "part_of_each_relaxation_energy_from_ions_beyond_the_cell_eV": 0.21, "states": [{"charge": 1, "net_spin_μB": 2, "structure_in_HSE06": "One F lies on a 4-fold site of O, with 3 Zn at 2.05 to 2.06 Å. A 4-fold site of Zn is empty, 2.19 Å from the F.", "relaxation_energy_eV": {"HSE06": 0.55, "DD-r²SCAN": 0.76, "HISS": 0.93, "r²SCAN": 0.24}, "phonon_energy_meV": {"HSE06": 24, "DD-r²SCAN": 26, "HISS": 27, "r²SCAN": 22}, "Huang_Rhys_factor": {"HSE06": 17.0, "DD-r²SCAN": 24.0, "HISS": 30.0, "r²SCAN": 4.4}}, {"charge": 0, "net_spin_μB": 1, "structure_in_HSE06": "One F lies on a 4-fold site of O, with 3 Zn at 2.04 to 2.06 Å. A 4-fold site of Zn is empty, 2.22 Å from the F.", "relaxation_energy_eV": {"HSE06": 0.74, "DD-r²SCAN": 0.97, "HISS": 1.09, "r²SCAN": 0.24}, "phonon_energy_meV": {"HSE06": 30, "DD-r²SCAN": 31, "HISS": 32, "r²SCAN": 24}, "Huang_Rhys_factor": {"HSE06": 21.0, "DD-r²SCAN": 28.0, "HISS": 30.0, "r²SCAN": 4.5}}], "electron_capture": {"reaction": "F_O–v_Zn(+1) + e⁻ → F_O–v_Zn(0)", "centre": "attractive", "energy_released_eV": {"HSE06": 2.17, "DD-r²SCAN": 2.46, "HISS": 2.56, "r²SCAN": 1.39}, "barrier_rests_on_an_extended_curve_in": "HSE06, DD-r²SCAN, HISS and r²SCAN", "barrier_on_the_curves_eV": {"HSE06": "0.6 to 1.1, by where the extension begins"}, "Marcus's_barrier_eV": {"HSE06": 0.9, "DD-r²SCAN": 0.74, "HISS": 0.6, "r²SCAN": 1.37}, "emitted_light_eV": {"HSE06": 1.43, "DD-r²SCAN": 1.49, "HISS": 1.47, "r²SCAN": 1.15}, "its_width_at_0_K_eV": {"DD-r²SCAN": 0.44, "HISS": 0.48, "r²SCAN": 0.29}, "absorbed_light_that_frees_the_carrier_eV": {"DD-r²SCAN": 3.22}, "doubts_on_the_cross_section": "An attractive centre often captures much faster through its hydrogen-like states.", "direct_multiphonon_cross_section_at_300_K_cm²": {"DD-r²SCAN": 2.1e-21, "HISS": 1.6e-20, "r²SCAN": 5.3e-24}, "its_range_among_the_hybrids_in_decades": 0.9, "in_HSE06": {"coupling_eV_per_u½Å": 0.0052, "coupling_taken_at": "F_O–v_Zn(0)", "Sommerfeld_factor_at_300_K": 8.9}}, "hole_capture": {"reaction": "F_O–v_Zn(0) + h⁺ → F_O–v_Zn(+1)", "centre": "neutral", "energy_released_eV": {"HSE06": 0.37, "DD-r²SCAN": 0.89, "HISS": 0.9, "r²SCAN": -0.13}, "barrier_rests_on_an_extended_curve_in": "DD-r²SCAN", "barrier_on_the_curves_eV": {"HSE06": 0.02, "DD-r²SCAN": 0.0, "HISS": 0.0}, "Marcus's_barrier_eV": {"HSE06": 0.03, "DD-r²SCAN": 0.0, "HISS": 0.0, "r²SCAN": 0.15}, "emitted_light_eV": {"DD-r²SCAN": 0.13}, "absorbed_light_that_frees_the_carrier_eV": {"HSE06": 1.11, "DD-r²SCAN": 1.86, "HISS": 1.99, "r²SCAN": 0.11}, "doubts_on_the_cross_section": "The coupling was taken at a minimum beyond the stretch over which the curves follow one orbital, so it may be another orbital's.", "direct_multiphonon_cross_section_at_300_K_cm²": {"HSE06": 7e-15, "DD-r²SCAN": 1.2e-14, "HISS": 1.2e-14, "r²SCAN": 2.8e-18}, "its_range_among_the_hybrids_in_decades": 0.2, "in_HSE06": {"coupling_eV_per_u½Å": 0.022, "coupling_taken_at": "F_O–v_Zn(+1)", "Sommerfeld_factor_at_300_K": 1.0, "coefficient_at_300_K_cm³_per_s": 6.2e-08, "cross_section_cm²": {"150 K": 1e-14, "450 K": 5.6e-15}, "its_activation_energy_near_300_K_eV": -0.01}}, "agreement_between_methods": {"the_level_lies": {"in the gap's lower half": "HSE06, DD-r²SCAN and HISS", "outside the gap": "r²SCAN"}, "the_lower_barrier_on_the_curves_is": {"the hole's": "DD-r²SCAN, HISS and r²SCAN"}, "the_electron's_capture_is": {"inverted": "HSE06, DD-r²SCAN, HISS and r²SCAN"}, "the_hole's_capture_is": {"not inverted": "HSE06, HISS and r²SCAN", "inverted": "DD-r²SCAN"}, "range_of_λ_among_the_hybrids_as_percent_of_its_mean": 44}, "atoms_in_HSE06": {"orbital_that_takes_the_carrier": "By Löwdin's projections at x = 0.5 and one k-point, which can make like atoms differ, it has 62% on O3 (mostly p) and 9% on O1 (mostly p), and 4% on the half of the atoms that is furthest from the defect.", "bonds_and_near_distances_that_change_most_Å_from_+1_to_0": ["O3–Zn4 2.015 → 1.889", "Zn6–O3 2.005 → 1.890", "O3–Zn5 2.004 → 1.891", "O3–O2 3.646 → 3.535", "O1–F1 3.438 → 3.543", "O1–O2 3.437 → 3.534", "O5–Zn5 1.954 → 2.012", "O6–Zn6 1.953 → 2.008", "O4–Zn4 1.941 → 1.996"], "shortest_distances_between_a_vacancy's_neighbours_Å": ["O–O 3.45 → 3.45 (3.21 in the perfect crystal)", "O–O 3.44 → 3.53 (3.21 in the perfect crystal)", "O–F 3.44 → 3.54 (3.21 in the perfect crystal)", "O–F 3.62 → 3.54 (3.24 in the perfect crystal)", "O–O 3.65 → 3.54 (3.24 in the perfect crystal)", "O–F 3.61 → 3.65 (3.24 in the perfect crystal)"], "columns": "atom | place at x = 0, in Å from the defect's middle | move to x = 1, in Å | moments at x = 0 and 1, in μB | Bader charges likewise", "nearest_atoms": ["F1 | -0.89 0.52 -0.36 | -0.03 0.03 0.00 | 0.00 0.00 | -0.80 -0.80", "O1 | 0.91 -0.53 2.37 | 0.00 0.03 0.12 | 0.05 0.01 | -1.26 -1.28", "Zn1 | -2.46 -0.58 0.41 | 0.01 -0.01 0.00 | 0.00 0.00 | 1.34 1.34", "Zn2 | -0.73 2.42 0.41 | -0.01 0.01 0.00 | 0.00 0.00 | 1.34 1.34", "Zn3 | -0.74 0.43 -2.41 | 0.02 -0.02 0.01 | 0.00 0.00 | 1.34 1.34", "O2 | 2.72 0.53 -0.35 | 0.01 0.01 0.00 | 0.81 0.81 | -0.78 -0.78", "O3 | 0.90 -2.63 -0.36 | 0.01 0.14 0.04 | 0.82 0.01 | -0.78 -1.28", "O4 | 0.89 -0.51 -2.89 | 0.00 -0.01 -0.02 | 0.01 0.01 | -1.29 -1.29", "Zn4 | 0.89 -2.38 -2.36 | 0.00 -0.02 0.15 | 0.02 0.00 | 1.33 1.30", "Zn5 | -0.80 -3.35 0.41 | 0.13 0.07 -0.06 | 0.02 0.00 | 1.32 1.31", "Zn6 | 2.60 -3.36 0.41 | -0.12 0.07 -0.06 | 0.02 0.00 | 1.32 1.30", "O5 | -0.72 -5.18 -0.27 | -0.01 -0.01 0.01 | 0.03 0.00 | -1.29 -1.31", "O6 | 2.51 -5.18 -0.28 | 0.02 -0.02 0.01 | 0.03 0.00 | -1.29 -1.31"]}, "curves_in_HSE06": {"columns": "x | Q in u½Å | the cell's energy in eV above its own minimum, of F_O–v_Zn(+1) | of F_O–v_Zn(0). Brackets mark a point that the curve leaves out, as one charge's electrons are changing their state there or before it, and a dash one that wasn't obtained.", "points": ["-2.41 | -6.19 | 2.584 | –", "-1.75 | -4.48 | 1.389 | –", "-1.13 | -2.91 | 0.596 | –", "-0.57 | -1.46 | 0.150 | (0.875)", "0.00 | 0.00 | 0.000 | (0.530)", "0.25 | 0.64 | 0.028 | 0.342", "0.50 | 1.28 | 0.105 | 0.162", "0.75 | 1.92 | 0.215 | 0.042", "1.00 | 2.56 | 0.341 | 0.000", "1.46 | 3.74 | (0.630) | 0.152", "1.90 | 4.88 | (1.121) | 0.612", "2.35 | 6.03 | – | 1.411", "2.81 | 7.21 | – | 2.610"]}, "host_crystal": {"primitive_cell_Å": ["3.2354 0.0000 0.0000", "-1.6177 2.8020 0.0000", "0.0000 0.0000 5.2115"], "supercell_matrix": [[2, 4, -1], [1, -3, -1], [-4, -3, -1]], "nearest_image_Å": 12.4, "means_over_directions_in_r²SCAN": {"optical_permittivity": 4.36, "static_permittivity": 9.08, "mean_longitudinal_optical_phonon_meV": 70}, "masses_of_one_band_and_valley_in_HSE06": {"electron": {"density_of_states": 0.25, "harmonic_mean": 0.25}, "hole": {"density_of_states": 1.7, "harmonic_mean": 0.7}}}, "notes_on_the_results": {"notes_with_values_in_HSE06_unless_they_name_another_method": ["In HSE06 the range of the electron's barrier includes an extension from a point at which two orbitals seem to mix, which tends to be too high.", "In HSE06 and DD-r²SCAN the carrier changes its orbital on the defect between the minima. The curves keep to one orbital, so barriers beyond that change are less sure.", "In r²SCAN the level lies outside the gap, so one of the two charges would give up its carrier to a band.", "In r²SCAN part of the carrier's orbital lies far from the defect's middle, so its values may depend on the cell's size."]}, "run_times": ["HSE06 relaxation and search for lower electronic states in our DFT code, 3 runs (139 atoms): 24 to 52 s each on one H100.", "HSE06 in our DFT code: both charges' relaxations, the points of both curves, and the searches for lower electronic states (139 atoms): 214 s on one H100.", "HSE06 relaxation of the perfect supercell, and band edges in the primitive cell, in our DFT code (140 atoms): 13 s on one H200.", "HSE06 electron–phonon couplings with the band edges in our DFT code (139 atoms): 150 s on one H100.", "DD-r²SCAN in our DFT code: both charges' relaxations, the points of both curves, and the searches for lower electronic states (139 atoms): 293 s on one H100.", "DD-r²SCAN relaxation of the perfect supercell, and band edges in the primitive cell, in our DFT code (140 atoms): 16 s on one H100.", "HISS in our DFT code: both charges' relaxations, the points of both curves, and the searches for lower electronic states (139 atoms): 243 s on one H100.", "HISS relaxation of the perfect supercell, and band edges in the primitive cell, in our DFT code (140 atoms): 26 s on one H200.", "r²SCAN in our DFT code: both charges' relaxations, the points of both curves, and the searches for lower electronic states (139 atoms): 1,162 s on 32 vCPUs (AMD EPYC 9755).", "r²SCAN relaxation of the perfect supercell, and band edges in the primitive cell, in our DFT code (140 atoms): 19 s on 32 vCPUs (AMD EPYC 9755)."]}